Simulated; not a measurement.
{"material": "Si/Si₀.₄₆₈₇₅Ge₀.₅₃₁₂₅ on Si₀.₄₆₈₇₅Ge₀.₅₃₁₂₅(001)", "family": "junctions of silicon, germanium and tin", "design": {"substrate": "Si0.46875Ge0.53125", "face": "001", "first": "Si", "second": "Si0.46875Ge0.53125"}, "junction": "Si/Si₀.₄₆₈₇₅Ge₀.₅₃₁₂₅ on Si₀.₄₆₈₇₅Ge₀.₅₃₁₂₅(001)", "substrate": "Si0.46875Ge0.53125", "face": "001", "method": "VASP. Each layer is strained to the substrate's lattice and relaxed in r²SCAN+rVV10. Its band edges are HSE06's, plus the shift that spin–orbit coupling gives the valence edge in r²SCAN. A superlattice of the two, relaxed in r²SCAN, lines them up. An alloy's conduction edge is the centre of its lowest unfolded valley. Its valence edge comes from the centre of its cell's three top levels, split again by the standard three-band formula, with its parents' calculated splitting under this strain and the cell's own strength of spin–orbit coupling.", "check_against_measurements": {"summary": "Against 19 measured junctions on (001), the barrier for holes missed by 0.10 eV on average, which passed narrowly. Most were measured by only one laboratory each, 17 have pure silicon as one side, and only three differ in tin, by up to 10%. The four barriers for electrons all join silicon to alloys with at most 35% germanium, so those in germanium-rich or tin alloys are unchecked, as are junctions of germanium with its tin alloys, the (110) face and the gaps.", "properties": {"barrier for holes": {"bar": "met", "least_change_taken_as_resolved": "0.2 eV"}, "barrier for electrons": {"bar": "missed, with only four measured junctions against the six needed, though those were 0.05 eV off on average", "least_change_taken_as_resolved": "0.2 eV"}}}, "limits": "The atoms are at rest and the interfaces abrupt. Each layer is taken as coherent and uniform, whether or not it could be grown so. This method's gaps are mostly too small, by up to about 0.3 eV in cubic III–V compounds, 0.5 in cubic II–VI ones and 0.9 in ZnO, so it can close a narrow gap that is really open. Against the centre of the top levels in cells of 256 atoms, in r²SCAN without spin–orbit coupling, an alloy's valence edge was mostly within 0.04 eV, but up to 0.12 too low in alloys of very unlike anions, whose highest, partly localised level lay up to 0.18 above it. The small cell also mixes the valleys, so the conduction edge can lie 0.3 eV above the cell's lowest level, and is then uncertain by about 0.1.", "definition": "A barrier is the step in energy that a carrier meets in passing from the first layer into the second, as the mean of the superlattice's two interfaces. For electrons it is the second layer's conduction edge less the first's, and for holes the first layer's valence edge less the second's.", "barriers_eV": {"HSE06": {"electrons": 0.47, "holes": -0.218}, "HSE06 with spin–orbit coupling": {"electrons": 0.47, "holes": -0.277}}, "alignment_as_calculated": "of type II, with electrons in the first layer and holes in the second, whose edges lie 0.49 eV apart", "first_layer": {"material": "Si", "cell": "four atoms", "unstrained_a_by_Vegards_law_A": 5.432, "mean_strain_in_plane_percent": 2.14, "strain_along_growth_axis_percent": -1.64, "mean_tensile_stress_in_plane_GPa": 3.7, "mean_bond_lengths_A": {"Si–Si": 2.373}, "band_gap_eV": {"HSE06": 0.773, "HSE06 with spin–orbit coupling": 0.772}, "HSE06_valleys_above_conduction_edge_eV": {"Δ": [0.35, 0.35, -0.0], "X": [0.49, 0.49, 0.18], "L": [1.13, 1.13, 1.13, 1.13], "Γ": [2.27]}, "r2SCAN_splitting_of_top_two_valence_bands_eV": 0.254, "structure_before_relaxing": {"cell_A": [[3.923, 0.0, 0.0], [0.0, 3.923, 0.0], [0.0, 0.0, 5.325]], "symbols": ["Si", "Si", "Si", "Si"], "positions_A": [[0.0, 0.0, 0.666], [1.962, 0.0, 1.997], [1.962, 1.962, 3.328], [0.0, 1.962, 4.66]]}, "structure_after_relaxing": {"cell_A": [[3.923, 0.0, 0.0], [0.0, 3.923, 0.0], [0.0, 0.0, 5.343]], "symbols": ["Si", "Si", "Si", "Si"], "positions_A": [[-0.0, 0.0, 0.668], [1.962, -0.0, 2.004], [1.962, 1.962, 3.339], [0.0, 1.962, 4.675]]}}, "second_layer": {"material": "Si0.46875Ge0.53125", "cell": "one special quasirandom structure of 32 atoms", "unstrained_a_by_Vegards_law_A": 5.548, "mean_strain_in_plane_percent": 0.0, "strain_along_growth_axis_percent": -0.22, "mean_tensile_stress_in_plane_GPa": 0.3, "mean_bond_lengths_A": {"Ge–Ge": 2.44, "Si–Ge": 2.397, "Si–Si": 2.361}, "band_gap_eV": {"HSE06": 1.025, "HSE06 with spin–orbit coupling": 0.964}, "HSE06_valleys_above_conduction_edge_eV": {"Δ": [0.05, 0.05, 0.0], "X": [0.18, 0.17, 0.11], "L": [0.4, 0.41, 0.41, 0.42], "Γ": [1.39]}, "splitting_of_top_two_valence_bands_from_its_parents_under_this_strain_eV": 0.0, "small_cells_own_highest_level_above_the_valence_edge_eV": 0.005, "structure_before_relaxing": {"cell_A": [[7.846, 0.0, 0.0], [0.0, 7.846, 0.0], [0.0, 0.0, 11.096]], "symbols": ["Ge", "Ge", "Ge", "Ge", "Si", "Si", "Si", "Ge", "Ge", "Si", "Ge", "Ge", "Si", "Ge", "Ge", "Ge", "Ge", "Si", "Si", "Si", "Si", "Ge", "Si", "Si", "Ge", "Ge", "Ge", "Si", "Si", "Si", "Ge", "Si"], "positions_A": [[0.0, 0.0, 0.694], [1.962, 0.0, 2.08], [1.962, 1.962, 3.468], [0.0, 1.962, 4.854], [0.0, 0.0, 6.242], [1.962, 0.0, 7.628], [1.962, 1.962, 9.016], [0.0, 1.962, 10.402], [0.0, 3.923, 0.694], [1.962, 3.923, 2.08], [1.962, 5.885, 3.468], [0.0, 5.885, 4.854], [0.0, 3.923, 6.242], [1.962, 3.923, 7.628], [1.962, 5.885, 9.016], [0.0, 5.885, 10.402], [3.923, 0.0, 0.694], [5.885, 0.0, 2.08], [5.885, 1.962, 3.468], [3.923, 1.962, 4.854], [3.923, 0.0, 6.242], [5.885, 0.0, 7.628], [5.885, 1.962, 9.016], [3.923, 1.962, 10.402], [3.923, 3.923, 0.694], [5.885, 3.923, 2.08], [5.885, 5.885, 3.468], [3.923, 5.885, 4.854], [3.923, 3.923, 6.242], [5.885, 3.923, 7.628], [5.885, 5.885, 9.016], [3.923, 5.885, 10.402]]}, "structure_after_relaxing": {"cell_A": [[7.846, 0.0, 0.0], [0.0, 7.846, 0.0], [0.0, 0.0, 11.072]], "symbols": ["Ge", "Ge", "Ge", "Ge", "Si", "Si", "Si", "Ge", "Ge", "Si", "Ge", "Ge", "Si", "Ge", "Ge", "Ge", "Ge", "Si", "Si", "Si", "Si", "Ge", "Si", "Si", "Ge", "Ge", "Ge", "Si", "Si", "Si", "Ge", "Si"], "positions_A": [[-0.035, 0.014, 0.716], [1.978, 0.004, 2.081], [1.992, 1.992, 3.482], [-0.027, 1.961, 4.864], [0.025, 0.012, 6.26], [1.977, 0.031, 7.585], [1.992, 1.934, 8.973], [0.0, 1.962, 10.325], [0.026, 3.91, 0.716], [1.978, 3.918, 2.081], [1.992, 5.853, 3.483], [-0.0, 5.884, 4.901], [-0.032, 3.91, 6.26], [1.977, 3.892, 7.585], [1.993, 5.915, 8.974], [-0.004, 5.885, 10.377], [3.958, 0.012, 0.657], [5.867, 0.03, 2.102], [5.854, 1.933, 3.482], [3.948, 1.96, 4.863], [3.899, 0.011, 6.207], [5.87, 0.026, 7.591], [5.855, 1.989, 8.974], [3.923, 1.962, 10.326], [3.896, 3.912, 0.657], [5.867, 3.894, 2.103], [5.854, 5.916, 3.483], [3.924, 5.884, 4.896], [3.956, 3.911, 6.207], [5.87, 3.896, 7.591], [5.853, 5.854, 8.974], [3.927, 5.885, 10.375]]}}, "superlattice_before_relaxing": {"cell_A": [[7.846, 0.0, 0.0], [0.0, 7.846, 0.0], [0.0, 0.0, 32.637]], "symbols": ["Si", "Si", "Si", "Si", "Si", "Si", "Si", "Si", "Si", "Si", "Si", "Si", "Si", "Si", "Si", "Si", "Si", "Si", "Si", "Si", "Si", "Si", "Si", "Si", "Si", "Si", "Si", "Si", "Si", "Si", "Si", "Si", "Si", "Si", "Si", "Si", "Si", "Si", "Si", "Si", "Si", "Si", "Si", "Si", "Si", "Si", "Si", "Si", "Ge", "Ge", "Ge", "Ge", "Si", "Si", "Si", "Ge", "Ge", "Si", "Ge", "Ge", "Si", "Ge", "Ge", "Ge", "Ge", "Si", "Si", "Si", "Si", "Ge", "Si", "Si", "Ge", "Ge", "Ge", "Si", "Si", "Si", "Ge", "Si", "Ge", "Ge", "Ge", "Ge", "Ge", "Si", "Ge", "Ge", "Ge", "Si", "Si", "Si", "Ge", "Ge", "Ge", "Si"], "positions_A": [[0.0, 0.0, 0.668], [1.962, 0.0, 2.004], [1.962, 1.962, 3.339], [0.0, 1.962, 4.675], [0.0, 0.0, 6.011], [1.962, 0.0, 7.347], [1.962, 1.962, 8.682], [0.0, 1.962, 10.018], [0.0, 0.0, 11.354], [1.962, 0.0, 12.69], [1.962, 1.962, 14.025], [0.0, 1.962, 15.361], [0.0, 3.923, 0.668], [1.962, 3.923, 2.004], [1.962, 5.885, 3.339], [0.0, 5.885, 4.675], [0.0, 3.923, 6.011], [1.962, 3.923, 7.347], [1.962, 5.885, 8.682], [0.0, 5.885, 10.018], [0.0, 3.923, 11.354], [1.962, 3.923, 12.69], [1.962, 5.885, 14.025], [0.0, 5.885, 15.361], [3.923, 0.0, 0.668], [5.885, 0.0, 2.004], [5.885, 1.962, 3.339], [3.923, 1.962, 4.675], [3.923, 0.0, 6.011], [5.885, 0.0, 7.347], [5.885, 1.962, 8.682], [3.923, 1.962, 10.018], [3.923, 0.0, 11.354], [5.885, 0.0, 12.69], [5.885, 1.962, 14.025], [3.923, 1.962, 15.361], [3.923, 3.923, 0.668], [5.885, 3.923, 2.004], [5.885, 5.885, 3.339], [3.923, 5.885, 4.675], [3.923, 3.923, 6.011], [5.885, 3.923, 7.347], [5.885, 5.885, 8.682], [3.923, 5.885, 10.018], [3.923, 3.923, 11.354], [5.885, 3.923, 12.69], [5.885, 5.885, 14.025], [3.923, 5.885, 15.361], [7.811, 0.014, 16.745], [1.978, 0.004, 18.11], [1.992, 1.992, 19.511], [7.819, 1.961, 20.893], [0.025, 0.012, 22.289], [1.977, 0.031, 23.614], [1.992, 1.934, 25.002], [0.0, 1.962, 26.354], [0.026, 3.91, 16.745], [1.978, 3.918, 18.11], [1.992, 5.853, 19.512], [7.846, 5.884, 20.93], [7.814, 3.91, 22.289], [1.977, 3.892, 23.614], [1.993, 5.915, 25.003], [7.842, 5.885, 26.406], [3.958, 0.012, 16.686], [5.867, 0.03, 18.132], [5.854, 1.933, 19.511], [3.948, 1.96, 20.892], [3.899, 0.011, 22.236], [5.87, 0.026, 23.62], [5.855, 1.989, 25.003], [3.923, 1.962, 26.355], [3.896, 3.912, 16.686], [5.867, 3.894, 18.132], [5.854, 5.916, 19.512], [3.924, 5.884, 20.925], [3.956, 3.911, 22.236], [5.87, 3.896, 23.62], [5.853, 5.854, 25.003], [3.927, 5.885, 26.404], [7.811, 0.014, 27.817], [1.978, 0.004, 29.182], [1.992, 1.992, 30.583], [7.819, 1.961, 31.965], [0.026, 3.91, 27.817], [1.978, 3.918, 29.182], [1.992, 5.853, 30.584], [7.846, 5.884, 32.002], [3.958, 0.012, 27.758], [5.867, 0.03, 29.204], [5.854, 1.933, 30.583], [3.948, 1.96, 31.964], [3.896, 3.912, 27.758], [5.867, 3.894, 29.204], [5.854, 5.916, 30.584], [3.924, 5.884, 31.997]]}, "superlattice_after_relaxing": {"cell_A": [[7.846, 0.0, 0.0], [0.0, 7.846, 0.0], [0.0, 0.0, 32.637]], "symbols": ["Si", "Si", "Si", "Si", "Si", "Si", "Si", "Si", "Si", "Si", "Si", "Si", "Si", "Si", "Si", "Si", "Si", "Si", "Si", "Si", "Si", "Si", "Si", "Si", "Si", "Si", "Si", "Si", "Si", "Si", "Si", "Si", "Si", "Si", "Si", "Si", "Si", "Si", "Si", "Si", "Si", "Si", "Si", "Si", "Si", "Si", "Si", "Si", "Ge", "Ge", "Ge", "Ge", "Si", "Si", "Si", "Ge", "Ge", "Si", "Ge", "Ge", "Si", "Ge", "Ge", "Ge", "Ge", "Si", "Si", "Si", "Si", "Ge", "Si", "Si", "Ge", "Ge", "Ge", "Si", "Si", "Si", "Ge", "Si", "Ge", "Ge", "Ge", "Ge", "Ge", "Si", "Ge", "Ge", "Ge", "Si", "Si", "Si", "Ge", "Ge", "Ge", "Si"], "positions_A": [[0.002, 0.003, 0.708], [1.97, 0.005, 2.021], [1.965, 1.963, 3.354], [0.001, 1.961, 4.683], [0.001, -0.001, 6.016], [1.961, -0.0, 7.35], [1.962, 1.961, 8.682], [0.0, 1.962, 10.014], [-0.001, -0.0, 11.346], [1.959, -0.002, 12.676], [1.957, 1.956, 14.009], [-0.001, 1.962, 15.343], [-0.01, 3.918, 0.708], [1.97, 3.917, 2.012], [1.965, 5.882, 3.345], [0.002, 5.884, 4.681], [0.0, 3.923, 6.015], [1.961, 3.923, 7.35], [1.962, 5.885, 8.682], [0.0, 5.885, 10.014], [0.002, 3.924, 11.345], [1.959, 3.926, 12.686], [1.956, 5.891, 14.02], [-0.006, 5.885, 15.35], [3.922, 0.001, 0.672], [5.877, -0.001, 2.022], [5.881, 1.959, 3.356], [3.923, 1.961, 4.689], [3.922, -0.001, 6.019], [5.885, -0.0, 7.349], [5.884, 1.962, 8.682], [3.922, 1.962, 10.016], [3.924, -0.0, 11.348], [5.886, -0.0, 12.682], [5.889, 1.968, 14.007], [3.923, 1.962, 15.327], [3.934, 3.92, 0.672], [5.877, 3.923, 2.031], [5.882, 5.886, 3.356], [3.921, 5.884, 4.686], [3.923, 3.923, 6.019], [5.885, 3.923, 7.349], [5.884, 5.884, 8.682], [3.923, 5.885, 10.015], [3.92, 3.924, 11.348], [5.886, 3.924, 12.672], [5.889, 5.879, 14.009], [3.929, 5.885, 15.334], [7.815, 0.005, 16.731], [1.969, -0.002, 18.124], [1.988, 1.993, 19.513], [7.819, 1.96, 20.899], [0.025, 0.013, 22.294], [1.978, 0.031, 23.614], [1.991, 1.934, 24.998], [0.0, 1.962, 26.349], [0.019, 3.92, 16.731], [1.968, 3.925, 18.116], [1.988, 5.852, 19.525], [7.846, 5.884, 20.941], [7.814, 3.909, 22.293], [1.978, 3.892, 23.613], [1.992, 5.916, 25.0], [7.841, 5.885, 26.403], [3.953, 0.004, 16.71], [5.876, 0.024, 18.138], [5.858, 1.932, 19.514], [3.948, 1.96, 20.891], [3.899, 0.012, 22.236], [5.869, 0.027, 23.619], [5.855, 1.99, 24.998], [3.923, 1.962, 26.347], [3.902, 3.921, 16.71], [5.876, 3.9, 18.147], [5.858, 5.917, 19.526], [3.924, 5.884, 20.93], [3.956, 3.91, 22.236], [5.869, 3.896, 23.619], [5.854, 5.853, 25.0], [3.927, 5.885, 26.398], [7.81, 0.016, 27.812], [1.98, 0.006, 29.17], [1.997, 1.986, 30.579], [7.819, 1.96, 31.958], [0.028, 3.909, 27.812], [1.98, 3.915, 29.179], [1.997, 5.859, 30.568], [7.845, 5.884, 31.974], [3.96, 0.014, 27.749], [5.864, 0.033, 29.2], [5.85, 1.939, 30.58], [3.948, 1.96, 31.97], [3.894, 3.911, 27.749], [5.865, 3.891, 29.192], [5.849, 5.91, 30.568], [3.924, 5.884, 31.984]]}, "run_times": ["r²SCAN+rVV10 relaxation of a strained layer in VASP, 2 runs (4 to 32 atoms): 95 to 2,949 s each on 16 vCPUs (AMD EPYC).", "r²SCAN and HSE06 levels of a strained layer in VASP, 2 runs (4 to 32 atoms): 28 to 2,539 s each on 16 vCPUs (AMD EPYC).", "r²SCAN levels of a strained layer, without and with spin–orbit coupling, in VASP, 2 runs (4 to 32 atoms): 34 to 920 s each on 16 vCPUs (AMD EPYC, Intel Xeon).", "r²SCAN relaxation of the superlattice in VASP (96 atoms): 502 s on 60 vCPUs (AMD EPYC)."]}